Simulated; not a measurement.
{"step": "Al(N(CH3)2)2(CH3)* → Al(N(CH3)2)(CH3)* + N(CH3)2*", "face": "Al₃Ta(110)", "about": "Part of a network of reactions for the thermal atomic layer deposition of Al3Ta on itself. The slab was cut from the crystal at rev-vdW-DF2's lattice (a = 3.846, c = 8.550 Å), and is 8.1 Å thick, with its lowest 57% of atoms held and Al outermost. In rev-vdW-DF2 it had the lowest surface energy of 23 endings of 9 low-index faces that aren't polar, each in its smallest cell, at chemical potentials midway between those of the film's equilibria with its two neighbouring solids. In rev-vdW-DF2's tests of this slab with Cl, CO and an adatom, a finer k-mesh than the energies' moved an energy of adsorption by up to 0.01 eV (0.7%), a wider cell (where the site was the same) by 0.01 eV (0.6%), and more held layers by 0.04 eV (2.3%), where the percentages are of those energies' mean size.", "method": "Plane-wave PAW DFT in our DFT code. rev-vdW-DF2 made the structures and vibrations, from starts that learned potentials proposed, and r²SCAN+rVV10, optB88-vdW and RPBE are single points on those structures. optB88-vdW is close kin to rev-vdW-DF2, so their agreement shows little, and RPBE has no dispersion, so it binds large fragments too weakly. A star marks what is adsorbed. Each fragment is alone in its cell on a clean face, where a film that grows is crowded and rough. Energies are electronic, with no zero-point energy unless they say so. The slab is Al66Ta18, with its lowest 48 atoms held, in a cell of 1.40 nm² by 25 Å, with a dipole correction. Its k-mesh is 2×2 shifted for structures and 3×3 for energies, which are extrapolated from a Gaussian smearing of 0.2 eV. Each energy had a search for lower electronic states. rev-vdW-DF2's also tested for a magnet, and the other methods have spin only where it found one. Wavenumbers are with the slab held still, so by the reduced mass the stretch of a bond to one of its atoms is too low, by up to about half where that atom is much the lighter. Reactants and products are each at their lowest found, and apart, from runs that aren't among those timed here. Free molecules and solids were relaxed in rev-vdW-DF2 too, in cells and meshes of their own, and each method has one cutoff for them and the slab. Atoms count as bonded within 1.22 times the sum of their covalent radii plus 0.1 Å, and hollows of different stacking aren't told apart.", "search": "The learned potential PET-MAD began 18 scans and 40 guesses with the bonds half made, and refined the lowest, which it also tried at 24 other places. Another learned potential climbed from 32 copies of the lowest tops. DFT tried 2 of the lowest paths, and a lower one may exist. Moves between sites and conformers are taken to be faster than the step. One calculator jumped between all these structures, which is the likely cause of any warning on its trajectory's energy.", "known_errors": ["Against 15 barriers of small molecules on Ru, Rh, Ir and NiAl, derived from measurements (three are those of functionals that match molecular beams, one of them RPBE), the mean absolute error was 0.41 eV (46% of the mean size) in rev-vdW-DF2, 0.50 (55%) in r²SCAN+rVV10, 0.35 (39%) in optB88-vdW and 0.16 (18%) in RPBE. On average rev-vdW-DF2 put the 7 from the gas 0.56 eV (77%) too low, the 5 splittings on the surface 0.29 eV (31%) too low and the 3 recombinations 0.28 eV (22%) too high. In rev-vdW-DF2, 29 differences between them of over 0.2 eV (0.87 on average) were 58% off, and 86% had the right sign. So rev-vdW-DF2 missed our pass mark (0.2 eV and 25%, with differences under 50% off and 85% right in sign). RPBE met it. Trends between faces are barely tested. No measured case had a halogen, a precursor or a large ligand, or was on Mo or a silicide.", "In all 26 whole reactions that were checked against tabulated enthalpies (of metal halides, carbonyls and RuO₄), all four methods put the way from the gaseous precursor to the film too far uphill, by a mean 1.6 to 1.9 eV a molecule (47% to 57% of the mean size). Their spread doesn't show this error, and how it's shared among the steps is unknown.", "A random 162 steps were searched again on PET-MAD alone, about three times as hard and from another seed. In rev-vdW-DF2 its top was over 0.1 eV lower (about 14% of a typical barrier) in 24, and that much higher in 11. Only 10 of the lower ones were converged saddles that lead to the products, and those were at most 0.5 eV lower.", "As a test of the program alone, VASP made r²SCAN+rVV10 single points on the same structures for 1099 steps of smaller fragments without spin. Its barriers differed from our DFT code's by a mean 0.004 eV (0.6% of their mean size), and by at most 0.03."], "outcome": "The top is a saddle that was converged on DFT's forces, with a negative curvature along its mode. DFT relaxations from its two sides gave the structures before and after it. Those could stop at 0.05 eV/Å, so either may be a shelf and no true minimum.", "top_above_the_reactants_eV": {"rev-vdW-DF2": 0.86, "r²SCAN+rVV10": 0.91, "optB88-vdW": 0.88, "RPBE": 0.87, "range": "0.05 eV, 6% of their mean size (0.05 eV without RPBE)"}, "top_above_the_free_molecule_eV": {"rev-vdW-DF2": -2.02, "r²SCAN+rVV10": -2.18, "optB88-vdW": -2.02, "RPBE": -0.46, "range": "1.72 eV, 103% of their mean size (0.16 eV without RPBE)", "signs": "agree"}, "reaction_energy_eV": {"rev-vdW-DF2": 0.3, "r²SCAN+rVV10": 0.35, "optB88-vdW": 0.34, "RPBE": 0.1, "range": "0.25 eV, 92% of their mean size (0.05 eV without RPBE)", "signs": "agree"}, "rates": {"about": "By transition-state theory, at kT/h over the highest in free energy of the top and the two sides, with no tunnelling, diffusion or count of equivalent paths. Where two fragments meet, a constant is per site, and is to be multiplied by both coverages. The adsorbate's atoms vibrate harmonically on a rigid slab, with imaginary modes and those under 50 cm⁻¹ raised to that, which understates the entropy of what is loosely bound.", "°C": [200, 300, 400], "forward": {"rev-vdW-DF2_zero_point_change_to_the_top_eV": -0.04, "rev-vdW-DF2_prefactor_over_the_top_at_300_°C_per_s": "8.0e+12", "log10_rate_constant_per_s": {"rev-vdW-DF2": [4.1, 5.6, 6.8], "r²SCAN+rVV10": [3.5, 5.2, 6.4], "optB88-vdW": [3.8, 5.5, 6.6], "RPBE": [4.0, 5.6, 6.7], "range": [0.6, 0.4, 0.4], "range_without_RPBE": [0.6, 0.4, 0.4]}}, "backward": {"rev-vdW-DF2_zero_point_change_to_the_top_eV": 0.01, "rev-vdW-DF2_prefactor_over_the_top_at_300_°C_per_s": "4.4e+11", "log10_rate_constant_per_s": {"rev-vdW-DF2": [5.6, 6.6, 7.4], "r²SCAN+rVV10": [5.7, 6.7, 7.4], "optB88-vdW": [5.8, 6.8, 7.5], "RPBE": [3.4, 4.9, 5.8], "range": [2.4, 1.9, 1.7], "range_without_RPBE": [0.2, 0.2, 0.1]}}, "from_the_gas": {"about": "Of an ideal gas that is trapped at every collision, and then either leaves or takes this step, on 15 sites a nm².", "collisions_per_site_and_s_at_10_Pa": [7100.0, 6400.0, 5900.0], "log10_chance_per_collision": {"rev-vdW-DF2": [0.0, 0.0, 0.0], "r²SCAN+rVV10": [0.0, 0.0, 0.0], "optB88-vdW": [0.0, 0.0, 0.0], "RPBE": [-3.1, -3.8, -4.3], "range": [3.1, 3.8, 4.3], "range_without_RPBE": [0.0, 0.0, 0.0]}}}, "in_rev-vdW-DF2": {"apart": {"Al(N(CH3)2)2(CH3)*": "Al to 2 Al and 1 Ta; N to 1 Al (×2)", "Al(N(CH3)2)(CH3)*": "Al to 4 Al and 1 Ta; N to 1 Al", "N(CH3)2*": "N to 2 Al"}, "along_the_path": {"before": {"eV_against_the_top_on_the_structures_mesh": -0.6, "parting_Al1–N10_Å": 1.99, "bonded": "Al to 2 Al and 1 Ta; N to 1 Al (×2)"}, "top": {"eV_against_the_top_on_the_structures_mesh": 0.0, "parting_Al1–N10_Å": 2.81, "bonded": "Al to 2 Al and 1 Ta; N to 1 Al (×2)"}, "after": {"eV_against_the_top_on_the_structures_mesh": -0.44, "parting_Al1–N10_Å": 3.7, "bonded": "Al to 4 Al and 1 Ta; N to 2 Al; N to 1 Al"}}, "at_the_top": {"bonds_to_the_slab_Å": {"Al1–Ta(s)": [2.76], "Al1–Al(s)": [2.77, 2.8], "N10–Al(s)": [1.95], "N19–Al(s)": [2.0]}, "own_bonds_Å": {"Al1–C2": 1.98, "C6–N10": 1.47, "N10–C11": 1.47, "Al1–N19": 1.99, "C15–N19": 1.47, "N19–C20": 1.48}, "bader_charge_e": -1.05, "bader_charges_e": {"Al1": 1.43, "C2": -0.7, "C6": 0.31, "N10": -1.4, "C11": 0.31, "C15": 0.31, "N19": -1.51, "C20": 0.28}, "work_function_eV": {"clean": 4.01, "with_it": 3.53}, "d_band_centre_of_the_bonded_atoms_when_clean_eV": 0.47, "largest_move_of_a_slab_atom_Å": 0.17, "wavenumbers_cm-1": "180i 74 82 90 109 138 164 173 195 203 210 212 217 232 246 263 267 290 293 322 329 455 471 490 596 629 655 893 902 1026 1029 1071 1072 1098 1107 1118 1135 1176 1206 1208 1383 1385 1394 1396 1407 1409 1413 1417 1424 1435 1438 1443 1452 1459 2858 2863 2869 2894 2908 2910 2915 2932 2943 2966 2971 2975 2984 2999 3021", "structure_Å": "Al1 0.00 0.00 1.57; C2 -0.19 1.12 3.19; H3 0.74 1.70 3.31; H4 -1.01 1.84 3.14; H5 -0.32 0.53 4.11; C6 -2.94 -0.41 2.51; H7 -2.53 -0.22 3.52; H8 -2.79 0.49 1.90; H9 -4.03 -0.56 2.62; N10 -2.30 -1.57 1.89; C11 -2.50 -2.75 2.75; H12 -2.14 -3.66 2.26; H13 -1.99 -2.63 3.72; H14 -3.58 -2.90 2.97; C15 0.87 -2.58 2.90; H16 0.05 -3.13 2.42; H17 0.55 -2.24 3.90; H18 1.72 -3.28 3.03; N19 1.29 -1.44 2.06; C20 2.48 -0.81 2.67; H21 2.80 0.07 2.09; H22 3.32 -1.53 2.71; H23 2.26 -0.49 3.70; Ta(s) -0.06 0.26 -1.18; Al(s) 1.41 -1.90 0.13; Al(s) -1.53 -1.85 0.12"}}, "notes": ["No barrier was sought between the gas and its adsorbed state."], "run_times": ["a search for a fragment's poses with the learned potential PET-MAD (107 atoms): 814 s on 16 vCPUs (AMD EPYC).", "a search for a step's saddles with the learned potential PET-MAD (107 atoms): 1,572 s on 16 vCPUs (AMD EPYC).", "rev-vdW-DF2 search for a saddle and its ends in our DFT code, with the learned potential PET-MAD choosing the steps (107 atoms): 949 s on 16 vCPUs (Intel Xeon).", "rev-vdW-DF2 relaxation of a slab in our DFT code (84 atoms): 35 s on 16 vCPUs (AMD EPYC).", "rev-vdW-DF2 single point on a slab in our DFT code, with a search for lower electronic states, 3 runs (84 to 107 atoms): 18 to 281 s each on 16 vCPUs (AMD EPYC).", "r²SCAN+rVV10 single point on a slab in our DFT code, with a search for lower electronic states, 2 runs (84 to 107 atoms): 126 to 336 s each on 16 vCPUs (AMD EPYC, Intel Xeon).", "optB88-vdW single point on a slab in our DFT code, with a search for lower electronic states, 2 runs (84 to 107 atoms): 29 to 149 s each on 16 vCPUs (AMD EPYC, Intel Xeon).", "RPBE single point on a slab in our DFT code, with a search for lower electronic states, 2 runs (84 to 107 atoms): 28 to 115 s each on 16 vCPUs (AMD EPYC, Intel Xeon).", "searches for saddles and their ends with a learned potential, and not DFT (107 atoms): 52 s on one shared H100.", "rev-vdW-DF2 force constants of an adsorbate by finite differences in our DFT code, 4 runs (107 atoms): 559 to 1,460 s each on 16 vCPUs (AMD EPYC, Intel Xeon)."]}